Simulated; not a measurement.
{"defect": "Ga in place of Si", "place": "1.3 Å into the amorphous SiO₂ from interface 1, amorphous InGaZnO₄ under amorphous SiO₂", "stack": "amorphous SiO₂ on amorphous InGaZnO₄", "series": ["Ga on the Si site of amorphous SiO₂ in a stack of amorphous SiO₂ on amorphous InGaZnO₄, by its depth at interface 1, amorphous InGaZnO₄ under amorphous SiO₂"], "model": "The clean cell has 245 atoms and is 11.0 × 11.0 Å in the plane. It repeats 14 Å of amorphous InGaZnO₄ and 12 Å of amorphous SiO₂, with no vacuum. The periodic stack has 14 Å of amorphous InGaZnO₄ and 12 Å of amorphous SiO₂, with two abrupt interfaces and no hydrogen. Both glasses were melted and quenched together, with walls to keep their cations from mixing, on the learned potential NEP89, and then annealed on the learned potential PET-MAD, while a restraint kept the layers from polarising along the normal. This one was chosen from 8 that r²SCAN relaxed, by their energies, gaps, built-in fields and odd coordinations. r²SCAN aged it by keeping whichever of 644 local disturbances lowered it, and relaxed its atoms and its period at a fixed area. The disorder of so small a cell leaves a built-in field of about 0.6 V/nm in the amorphous SiO₂, in r²SCAN. It is one model of many possible local structures.", "method": "Plane-wave PAW DFT in our DFT code, with waves that fade out about a cutoff of 510 eV and end at 561, the one k-point (¼, ¼, ¼) and 0.01 eV of Gaussian smearing. The meta-GGA r²SCAN and the screened hybrid HSE06 each relaxed all the atoms, at a fixed lattice. The learned potential PET-MAD, which knows no charge, relaxed 48 starts near this site and proposed 12 forms. Rough neutral single points, and then the relaxed states' orbitals, suggested which charges could be stable with the Fermi level between about -0.5 and 4.2 eV on HSE06's scale below. No charge past ±4 was tried, nor past ±2 in a cell that differs from the clean one only by an O atom or an added H. r²SCAN relaxed the likeliest forms, and some that were built by rule, with the charge +1, 0 or −1. In each charge that it held, it also relaxed any new form among the lowest two that another learned potential found from those forms and 32 or more distortions. That search had two rounds, whose starts and forms are counted together, repeats included. The second had more and other distortions, and handed up to twice as many forms to r²SCAN. HSE06 relaxed the lowest of them and further starts, with the charge +1, 0 or −1. Each charge's lowest state was then solved again, in every functional, with a free spin and a search for lower electronic states. A charge counts only if it stays at the defect. Its periodic images are removed by this study's own solution of Komsa and Pasquarello's model, with a Gaussian charge and a fitted dipole between layers of calculated permittivity, lined up at the far atoms. As a check, HSE06 relaxed each state again in a cell of twice the area, without that search. A layer's band edges are calculated apart, in the same functional on a k-mesh, and lined up by the potential at its inner atoms. They are the bulk material's, and lack a thin layer's confinement, though a monolayer's are those of the lone sheet. A crystal's have r²SCAN's shift from spin–orbit coupling, which nothing else has, and a glass's lie in the tails of its bands. No energy has vibrations or temperature.", "known_errors": "Against 10 measured levels of dangling bonds at Si and SiC under SiO₂, HSE06 was 0.58 eV off on average (28% of the gap). That failed our check, as it did no better between like cases than predicting no change. On Si its +1/0 levels were on average 0.31 eV too low (28%), and its 0/−1 levels 0.13 eV too high (12%). On SiC those of a C adatom over a second-layer C, which may not be the measured centre, were 2.01 eV too high (62%). Against 46 measured levels of main-group defects in bulk crystals, placed in the middle of such stacks' channels, HSE06 gave a value for 43, and was 0.13 eV off on average (7% of the gap). That missed our marks, but beat predicting no change between like cases. Against 24 measured levels of transition metals placed likewise, HSE06 was 0.18 eV off on average (13% of the gap). That passed our check. Against 9 measured levels in insulators, which are less surely assigned, HSE06 gave a value for 7, and was 0.54 eV off on average (8% of the insulator's calculated gap), mostly too low. That missed our marks, but beat predicting no change between like cases. Against 36 measured valence offsets at insulators, HSE06 was 0.73 eV off on average (36% of their size), mostly too low. That missed our marks, but beat predicting no change between like cases. HSE06's isotropic hyperfine couplings were a median of 22% from 9 measured ones. That missed our marks, but beat predicting no change between like cases. This stack's HSE06 barrier for holes from amorphous InGaZnO₄ into amorphous SiO₂, as a mean over its interfaces, is 0.81 eV (51%) under one laboratory's measurement. A 4×4 k-mesh moved r²SCAN's formation energies of seven defects by up to 0.03 eV (about 1%) in a stack on Si that is 12 Å wide, and a Si vacancy's by 0.18 eV (about 5%) in one of 11 Å. The search for forms had one round unless the method says two, and it can miss a lower one, above all in a glass. After one round, a harder search put some charge over 0.1 eV lower in r²SCAN in 18 of 70 random defects, by 0.55 eV on average (19% of those formation energies) and up to 1.3. After two, a third round did so in 8 of 50 others, by 0.47 eV on average (23% of those formation energies) and up to 1.0. A state with fewer than two unpaired electrons had our DFT code's light search for lower electronic states, and its standard one lowered none of 180 such states. In 139 defects, VASP's r²SCAN levels on the same structures differed by 0.02 eV on average (0.8% of the first layer's HSE06 gap).", "notes": ["In charge 0 the atoms ended in different forms in HSE06 and r²SCAN, so part of their difference is one of structure.", "In HSE06's charge +1 the stack's own anions have bonded to each other (O127–O184), which takes two holes. A level that makes such a bond may be the stack's own, and the search reaches it beside only some defects.", "The defect may have further levels in its own layer's wider gap, since a charge whose orbital lies in the bands of amorphous InGaZnO₄ can't be kept on it here."], "conventions": "Edges, levels and orbitals count from each functional's own valence edge of amorphous InGaZnO₄, where that layer comes nearest to the defect. A formation energy has the Fermi level there, and exchanges atoms with α-Ga and Si. A solid element has its r²SCAN structure, a dense k-mesh, and no spin unless it's Cr, Mn, Fe, Co or Ni. A hybrid's energy for a metal is a doubtful zero, as the program often warned there of an unstable state, and its search lowered Co and Ni by 0.1 to 0.3 eV an atom. Atoms keep their numbers in the clean stack. The near atoms' places count from the defect's centre, with z across the layers. Each is at its periodic image nearest that, so a bond may cross the cell's edge. An IAO charge is an atom's charge in our DFT code's intrinsic atomic orbitals. A distortion includes any shift of whole layers against each other, which so small a cell can exaggerate.", "the_site_in_the_clean_stack_in_HSE06": {"atoms": [{"atom": "Si151", "bonds_angstrom": ["O 1.612", "O 1.624", "O 1.625", "O 1.635"], "bond_angles_degrees": [106.1, 107.2, 108.0, 109.7, 111.8, 113.8], "iao_charge": 1.76}]}, "band_edges_eV": {"HSE06": {"amorphous InGaZnO₄": {"valence": 0.0, "conduction": 2.62}, "amorphous SiO₂": {"valence": -0.47, "conduction": 7.01}}, "HISS": {"amorphous InGaZnO₄": {"valence": 0.0, "conduction": 3.55}, "amorphous SiO₂": {"valence": -0.6, "conduction": 7.94}}, "TASK": {"amorphous InGaZnO₄": {"valence": 0.0, "conduction": 2.47}, "amorphous SiO₂": {"valence": -0.67, "conduction": 7.83}}, "r²SCAN": {"amorphous InGaZnO₄": {"valence": 0.0, "conduction": 1.51}, "amorphous SiO₂": {"valence": -0.48, "conduction": 5.88}}}, "lowest held charges as the Fermi level rises through the gap of amorphous InGaZnO₄": {"HSE06": ["+1", "−1"], "HISS": ["+1", "−1"], "TASK": ["−1"], "r²SCAN": ["0", "−1"]}, "charge_transition_levels": [{"charges": "+1/0", "eV": {"HSE06": 1.05, "HISS": 1.57, "TASK": -0.32}, "against amorphous InGaZnO₄": {"in the gap": ["HSE06", "HISS"], "under the valence edge": ["TASK"]}, "in_HSE06": {"both_charges_can_be_the_lowest": false, "mass_weighted_distortion_angstrom_root_u": 9.8, "note": "The two charges differ in their bonds, so the distortion and any relaxation energy include that rebonding, which may have a barrier.", "from the edges of amorphous InGaZnO₄, eV": {"over_valence": 1.05, "under_conduction": 1.58}, "from the edges of amorphous SiO₂, eV": {"over_valence": 1.51, "under_conduction": 5.96}, "eV in a cell of twice the area": 1.01}}, {"charges": "+1/−1", "eV": {"HSE06": 0.85, "HISS": 1.24, "TASK": -0.24}, "against amorphous InGaZnO₄": {"in the gap": ["HSE06", "HISS"], "under the valence edge": ["TASK"]}, "in_HSE06": {"both_charges_can_be_the_lowest": true, "mass_weighted_distortion_angstrom_root_u": 17.3, "note": "The two charges differ in their bonds, so the distortion and any relaxation energy include that rebonding, which may have a barrier.", "from the edges of amorphous InGaZnO₄, eV": {"over_valence": 0.85, "under_conduction": 1.77}, "from the edges of amorphous SiO₂, eV": {"over_valence": 1.31, "under_conduction": 6.16}, "eV in a cell of twice the area": 0.81}}, {"charges": "0/−1", "eV": {"HSE06": 0.65, "HISS": 0.9, "TASK": -0.16, "r²SCAN": 0.06}, "against amorphous InGaZnO₄": {"in the gap": ["HSE06", "HISS", "r²SCAN"], "under the valence edge": ["TASK"]}, "in_HSE06": {"both_charges_can_be_the_lowest": false, "mass_weighted_distortion_angstrom_root_u": 12.7, "note": "The two charges differ in their bonds, so the distortion and any relaxation energy include that rebonding, which may have a barrier.", "from the edges of amorphous InGaZnO₄, eV": {"over_valence": 0.65, "under_conduction": 1.97}, "from the edges of amorphous SiO₂, eV": {"over_valence": 1.12, "under_conduction": 6.36}, "at the fixed atoms of charge 0": {"vertical_level_eV": 2.56, "relaxation_energy_eV": 1.9}, "eV in a cell of twice the area": 0.61}}], "U = E(q+1) + E(q−1) − 2E(q), in eV, by q": {"0": {"HSE06": -0.4, "HISS": -0.67, "TASK": 0.16}}, "charge_states": [{"charge": "+1", "formation_energy_eV": {"HSE06": 4.8, "HISS": 4.69}, "in_HSE06": {"net_spin_moment_mu_B": 0, "atoms": [{"atom": "Ga246", "bonds_angstrom": {"O230": 1.75, "O244": 1.772, "O207": 1.808, "O184": 2.092}, "bond_angles_degrees": [96.6, 106.7, 107.4, 109.4, 110.6, 124.6], "iao_charge": 1.16}, {"atom": "Ga4", "bonds_angstrom": {"O237": 1.819, "O121": 1.821, "O234": 1.85, "O74": 1.878}, "bond_angles_degrees": [88.6, 91.8, 99.2, 120.3, 127.6, 131.9], "iao_charge": 1.07, "iao_charge_in_the_clean_stack": 1.07}, {"atom": "O79", "bonds_angstrom": {"Ga9": 1.915, "In32": 2.066, "In26": 2.182}, "bond_angles_degrees": [100.4, 117.7, 140.2], "iao_charge": -0.81, "iao_charge_in_the_clean_stack": -0.79}, {"atom": "In25", "bonds_angstrom": {"O83": 2.037, "O188": 2.113, "O123": 2.118, "O203": 2.159, "O202": 2.173}, "iao_charge": 1.21, "iao_charge_in_the_clean_stack": 1.19}, {"atom": "O184", "bonds_angstrom": {"O127": 1.472, "Zn52": 2.014, "Ga246": 2.092}, "bond_angles_degrees": [108.7, 111.0, 118.8], "iao_charge": -0.53, "iao_charge_in_the_clean_stack": -1.01}, {"atom": "In30", "bonds_angstrom": {"O107": 1.977, "O123": 2.064, "O176": 2.118, "O202": 2.182}, "bond_angles_degrees": [82.9, 95.2, 101.1, 113.6, 116.7, 148.3], "iao_charge": 1.31, "iao_charge_in_the_clean_stack": 1.3}, {"atom": "O127", "bonds_angstrom": {"O184": 1.472, "Si157": 1.745}, "bond_angles_degrees": [101.2], "iao_charge": -0.42, "iao_charge_in_the_clean_stack": -0.91}, {"atom": "Zn54", "bonds_angstrom": {"O62": 1.971, "O205": 2.023, "O224": 2.123, "O108": 2.145}, "bond_angles_degrees": [80.3, 102.4, 107.2, 112.8, 114.9, 137.7], "iao_charge": 1.52, "iao_charge_in_the_clean_stack": 1.52}], "new_bonds_angstrom": {"Zn54–O108": 2.15, "O127–O184": 1.47, "O184–Ga246": 2.09, "O207–Ga246": 1.81, "O230–Ga246": 1.75, "O244–Ga246": 1.77}, "broken_bonds_angstrom": {"Ga4–O79": 2.67, "In25–O184": 2.71, "In30–O127": 2.54, "Zn54–O61": 2.91}, "largest_move_of_a_host_atom_angstrom": {"within 5 Å": 1.33, "beyond": 0.63}, "included_correction_for_periodic_images_eV": 0.05, "near_atoms_angstrom": {"Ga246": [0.08, 0.03, 0.16], "O207": [1.45, 0.15, -1.01], "O244": [-0.47, 1.68, 0.49], "O230": [0.47, -1.15, 1.4], "O184": [-1.61, -0.58, -0.92], "O64": [0.53, -2.45, -1.54], "Zn53": [1.05, 1.38, -2.42], "O127": [-2.94, -0.29, -0.37], "Si174": [0.36, 2.99, 0.12], "Si175": [0.16, -2.68, 1.68], "Zn52": [-1.42, -2.53, -1.37], "O243": [0.87, 3.06, -1.42], "O179": [-1.46, -2.85, 1.43], "O83": [0.42, -0.07, -3.59], "In28": [3.48, -0.33, -0.99], "O123": [-1.5, 2.06, -2.62], "O116": [1.66, 3.15, 1.05], "In25": [-1.6, 0.15, -3.53], "In30": [-3.22, 1.97, -1.49], "O107": [-3.03, 2.79, 0.3], "Si157": [-3.97, -0.98, -1.59], "O202": [-3.6, 0.19, -2.68], "O188": [-1.73, -1.8, -4.34], "O203": [-2.8, 0.72, -5.23], "O176": [-4.83, 3.22, -2.09], "In26": [4.91, -1.39, -3.87], "Ga9": [-2.73, -1.11, -5.73], "O79": [-4.39, -1.86, -5.15], "In32": [-4.65, -3.9, -5.38], "O121": [-3.38, -0.78, -7.49], "O224": [-2.95, 2.35, -7.39], "O234": [4.35, -1.33, -7.01], "O205": [-5.03, 5.11, -5.66], "Zn54": [-4.15, 4.09, -7.16], "Ga4": [-4.97, -1.61, -7.75], "O237": [-5.12, -3.41, -7.54], "O108": [4.8, 3.86, -7.74], "O62": [-3.19, 5.41, -8.28], "O74": [-5.18, -0.62, -9.33]}}, "change of HSE06's formation energy in a cell of twice the area, eV": 0.06}, {"charge": "0", "formation_energy_eV": {"HSE06": 5.85, "HISS": 6.26, "r²SCAN": 5.51}, "in_HSE06": {"net_spin_moment_mu_B": 1, "atoms": [{"atom": "Ga246", "bonds_angstrom": {"O230": 1.77, "O244": 1.791, "O207": 1.823, "O184": 1.931}, "bond_angles_degrees": [100.1, 105.7, 106.7, 107.9, 117.4, 118.2], "iao_charge": 1.14}, {"atom": "O127", "bonds_angstrom": {"Si157": 1.661, "In30": 2.181}, "bond_angles_degrees": [99.2], "iao_charge": -0.61, "iao_charge_in_the_clean_stack": -0.91}, {"atom": "O184", "bonds_angstrom": {"Ga246": 1.931, "Zn52": 1.939, "In25": 2.315}, "bond_angles_degrees": [96.5, 109.8, 125.6], "iao_charge": -0.79, "iao_charge_in_the_clean_stack": -1.01}], "new_bonds_angstrom": {"O184–Ga246": 1.93, "O207–Ga246": 1.82, "O230–Ga246": 1.77, "O244–Ga246": 1.79}, "largest_move_of_a_host_atom_angstrom": {"within 5 Å": 0.56, "beyond": 0.27}, "hirshfeld_spins": {"O127": 0.53, "O184": 0.39}, "hyperfine_couplings_MHz": [{"atom": "O127", "isotope": "O-17", "isotropic": -44.9, "principal_values": [-226.2, 43.8, 47.6]}, {"atom": "O184", "isotope": "O-17", "isotropic": -73.3, "principal_values": [-208.9, -5.7, -5.2]}, {"atom": "Ga246", "isotope": "Ga-69", "isotropic": -46.9, "principal_values": [-49.0, -47.6, -44.1]}, {"atom": "Si157", "isotope": "Si-29", "isotropic": 21.9, "principal_values": [20.6, 22.4, 22.6]}], "localised_orbitals": [{"eV": 1.91, "spin": "down", "filling": 0.0, "share_on_the_near_atoms": 0.91, "largest_shares": {"O127": 0.49, "O184": 0.35}}], "included_correction_for_periodic_images_eV": 0.0, "near_atoms_angstrom": {"Ga246": [0.0, 0.0, 0.0], "O230": [0.42, -1.1, 1.32], "O244": [-0.49, 1.66, 0.44], "O207": [1.5, 0.18, -1.03], "O184": [-1.46, -0.48, -1.16], "Si174": [0.34, 2.97, 0.09], "O64": [0.54, -2.45, -1.64], "Zn53": [1.09, 1.35, -2.46], "Si175": [0.15, -2.64, 1.62], "Zn52": [-1.47, -2.4, -1.45], "O243": [0.83, 3.04, -1.45], "O179": [-1.47, -2.86, 1.43], "In28": [3.45, -0.43, -1.09], "O83": [0.37, -0.03, -3.66], "O116": [1.64, 3.13, 1.02], "O127": [-3.69, -0.1, -0.32], "O123": [-1.69, 2.1, -2.63], "In25": [-1.67, 0.11, -3.39], "In30": [-3.26, 1.8, -1.3], "Si157": [-4.16, -0.99, -1.65]}}, "change of HSE06's formation energy in a cell of twice the area, eV": 0.02}, {"charge": "−1", "formation_energy_eV": {"HSE06": 6.5, "HISS": 7.17, "r²SCAN": 5.57}, "in_HSE06": {"net_spin_moment_mu_B": 0, "atoms": [{"atom": "Ga246", "bonds_angstrom": {"O230": 1.769, "O207": 1.785, "O184": 1.881, "O244": 1.884}, "bond_angles_degrees": [89.6, 103.6, 112.6, 112.8, 114.7, 119.7], "iao_charge": 1.11}, {"atom": "In30", "bonds_angstrom": {"O107": 1.987, "O127": 2.022, "O123": 2.148, "O184": 2.251, "O244": 2.254}, "iao_charge": 1.32, "iao_charge_in_the_clean_stack": 1.3}, {"atom": "O176", "bonds_angstrom": {"Si147": 1.619, "Ga11": 1.872}, "bond_angles_degrees": [128.4], "iao_charge": -0.89, "iao_charge_in_the_clean_stack": -0.86}, {"atom": "O202", "bonds_angstrom": {"Si157": 1.615, "In25": 2.121}, "bond_angles_degrees": [120.5], "iao_charge": -0.93, "iao_charge_in_the_clean_stack": -0.91}], "new_bonds_angstrom": {"In30–O184": 2.25, "In30–O244": 2.25, "O184–Ga246": 1.88, "O207–Ga246": 1.79, "O230–Ga246": 1.77, "O244–Ga246": 1.88}, "broken_bonds_angstrom": {"In30–O176": 3.38, "In30–O202": 3.16}, "largest_move_of_a_host_atom_angstrom": {"within 5 Å": 1.07, "beyond": 0.32}, "included_correction_for_periodic_images_eV": 0.03, "near_atoms_angstrom": {"Ga246": [0.18, -0.11, -0.09], "O244": [-0.55, 1.58, 0.34], "O230": [0.46, -1.12, 1.34], "O184": [-1.29, -0.45, -1.2], "O207": [1.66, 0.3, -1.01], "O64": [0.59, -2.41, -1.59], "Si174": [0.3, 2.94, 0.09], "In30": [-2.54, 1.36, -0.69], "Zn53": [1.08, 1.34, -2.49], "Si175": [0.16, -2.65, 1.63], "Zn52": [-1.45, -2.36, -1.43], "O243": [0.78, 3.03, -1.45], "O179": [-1.46, -2.85, 1.48], "O116": [1.59, 3.0, 1.04], "O123": [-1.73, 1.98, -2.57], "O83": [0.37, -0.06, -3.66], "In28": [3.61, -0.33, -1.09], "In25": [-1.7, 0.03, -3.39], "O127": [-4.04, 0.02, -0.43], "O107": [-3.09, 2.93, 0.39], "Si157": [-4.2, -1.05, -1.6], "O202": [-3.74, -0.42, -3.01], "Si147": [4.84, 3.16, -1.26], "O176": [-4.8, 3.45, -2.09], "Ga11": [-4.61, 4.21, -3.79]}}, "change of HSE06's formation energy in a cell of twice the area, eV": -0.02, "higher_forms_without_the_electronic_search": {"r²SCAN": [{"eV_higher": 0.19, "net_spin_moment_mu_B": 0, "new_bonds_angstrom": {"O184–Ga246": 1.86, "O207–Ga246": 1.83, "O230–Ga246": 1.79, "O244–Ga246": 1.81}}]}}], "to_add_to_HSE06's_formation_energies_eV": {"with Si from amorphous SiO₂ that is in equilibrium with the element O": -8.58}, "charges_tried_and_not_held": {"r²SCAN": {"+1": "a hole lay in the stack's own filled states, wholly or in part"}}, "agreement_of_the_functionals": {"formation_energies_of_one_sign": "3 of 3"}, "run_times": ["r²SCAN relaxation in our DFT code, 9 runs (245 atoms): 95 to 1,289 s each on 16 vCPUs (AMD EPYC, AMD EPYC 9755, Intel Xeon).", "search of the defect's forms with the learned potential PET-MAD, 2 runs (245 atoms): 159 to 233 s each on 16 vCPUs (AMD EPYC).", "r²SCAN single point with a search for lower states in our DFT code, 3 runs (245 atoms): 126 to 907 s each on 16 vCPUs (AMD EPYC).", "r²SCAN rough single points on the proposed forms in our DFT code, 2 runs (245 atoms): 79 to 492 s each on 16 vCPUs (Intel Xeon).", "relaxations with a learned potential, and not DFT, 4 runs (245 atoms): 7 to 10 s each on one shared H100.", "HSE06 relaxation in our DFT code (245 atoms): 22 s on one H200.", "HSE06 single point with a search for lower states in our DFT code (245 atoms): 39 s on one H200.", "HSE06 relaxation in our DFT code (245 atoms): 2,953 s on 32 vCPUs (Intel Xeon).", "HSE06 relaxation in our DFT code (245 atoms): 1,280 s on 16 vCPUs (Intel Xeon).", "HSE06 relaxation in our DFT code, 6 runs (245 to 490 atoms): 27 to 115 s each on one H100.", "HSE06 single point with a search for lower states in our DFT code, 5 runs (245 atoms): 36 to 241 s each on one H100.", "HISS single point with a search for lower states in our DFT code, 3 runs (245 atoms): 51 to 62 s each on one H100.", "HISS single point with a search for lower states in our DFT code (245 atoms): 61 s on one H200.", "TASK single point with a search for lower states in our DFT code, 3 runs (245 atoms): 13 to 17 s each on one H100.", "TASK single point with a search for lower states in our DFT code (245 atoms): 119 s on 16 vCPUs (AMD EPYC).", "r²SCAN relaxation in our DFT code (245 atoms): 13 s on one H100."]}